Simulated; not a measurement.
{"material": "amorphous Ga₀.₉La₀.₁O₁.₀₉N₀.₂₇ on 4H-SiC", "family": "amorphous insulators on GaN and silicon carbide", "design": {"channel": "4H-SiC", "host": "Ga", "guest": "La", "share": 0.1, "nitrogen": 0.2}, "what": "one periodic stack of amorphous Ga₀.₉La₀.₁O₁.₀₉N₀.₂₇ and 4H-SiC(0001), with two interfaces", "formula": "Ga45La5C120H24N16O63Si120", "method": "Quenched from the melt with the learned potential PET-MAD, and partly relaxed in r²SCAN with the channel's inner planes held. The barriers use this stack's line-up, HSE06 edges for the channel, and dielectric-dependent PBE0 edges for the vibrating glass. The channel is two mirrored halves, whose backs are capped with hydrogen and face each other across a gap.", "check_against_measurements": {"summary": "Barriers for holes were compared with 18 photoemission values from three groups, mostly of simple oxides on GaN. A change of insulator within one group's values was 0.63 eV off, against 1.03 eV for predicting no change, but among the metal oxides alone it was hardly better than predicting no change. Barriers for electrons failed the same check (1.6 eV off, no better than no change), and oxynitrides, the interface's own dipole and the other properties are unchecked.", "properties": {"barrier for holes": {"bar": "missed, with an error in a change of 0.63 eV, where 0.5 was allowed and predicting no change gives 1.03", "least_change_taken_as_resolved": "0.65 eV"}}, "failed": {"barrier for electrons": "an error in a change of 1.63 eV, against a bar of 0.50 and 1.60 for predicting no change"}}, "known_limit": "Against 12 measured cases on GaN and SiC, ten of this method's conduction edges were within about 0.8 eV, as often high as low. MgO's was about 3 eV too low, and that of an oxide of Al and Ti 1.5 eV too high. So a change in the barrier for electrons between insulators was no better than predicting none.", "caveats": ["By our own rule, a cell is partly crystallised if its cations' strongest Bragg peak is over half a perfect crystal's. Glassy ones have 0.15 to 0.4 of it, and some lie between.", "The hybrid's gaps of these glasses can miss those of real films by about 2 eV either way. Silica's is 9.9 eV against a measured 8.9 (Afanas'ev and Stesmans, 2000), and MgO's barriers on GaN are 2.3 eV for holes and 0.1 for electrons, against a measured 1.2 and 2.8 (Supardan and colleagues, 2019)."], "quench_ps": 13.8, "partly_crystallised": false, "strongest_bragg_peak_of_the_cations": 0.193, "barriers_ev": {"electrons": -0.553, "holes": 1.43}, "r2scan_gap_at_one_k_point_ev": 1.891, "largest_force_left_ev_angstrom": 0.282, "structure_from_learned_potential": {"lattice_angstrom": [[9.228, 5.328, 0.0], [-9.228, 5.328, 0.0], [0.0, 0.0, 46.178]], "sites_fractional": [["Si", 0.9991, 0.4978, 0.5922], ["Si", 0.1606, 0.8293, 0.5936], ["Si", 0.9958, 0.9967, 0.5958], ["Si", 0.163, 0.3333, 0.5931], ["Si", 0.3328, 0.6703, 0.5922], ["Si", 0.3301, 0.1679, 0.5943], ["Si", 0.4973, 0.4969, 0.5939], ["Si", 0.6627, 0.8313, 0.5934], ["Si", 0.4941, 0.9969, 0.5929], ["Si", 0.6621, 0.3298, 0.5936], ["Si", 0.8297, 0.6641, 0.5933], ["Si", 0.8271, 0.1604, 0.5929], ["C", 0.1643, 0.6658, 0.579], ["C", 0.3278, 0.9991, 0.5808], ["C", 0.1634, 0.1658, 0.5811], ["C", 0.3319, 0.5004, 0.5804], ["C", 0.4978, 0.834, 0.579], ["C", 0.4971, 0.3314, 0.5798], ["C", 0.6629, 0.6637, 0.5803], ["C", 0.8314, 0.9969, 0.5799], ["C", 0.6616, 0.1639, 0.5798], ["C", 0.8304, 0.4966, 0.5801], ["C", 0.9964, 0.8315, 0.5804], ["C", 0.9958, 0.3294, 0.5797], ["Si", 0.1662, 0.6668, 0.5386], ["Si", 0.3322, 0.0001, 0.5393], ["Si", 0.1659, 0.1663, 0.5395], ["Si", 0.3334, 0.5002, 0.5391], ["Si", 0.4998, 0.8337, 0.5386], ["Si", 0.4995, 0.333, 0.539], ["Si", 0.6659, 0.6661, 0.5392], ["Si", 0.8334, 0.9994, 0.5392], ["Si", 0.6656, 0.1662, 0.5389], ["Si", 0.8326, 0.4993, 0.539], ["Si", 0.9993, 0.8332, 0.5393], ["Si", 0.9993, 0.3324, 0.5388], ["C", 0.1667, 0.5, 0.5254], ["C", 0.3333, 0.8333, 0.5254], ["C", 0.1667, 1.0, 0.5254], ["C", 0.3333, 0.3333, 0.5254], ["C", 0.5, 0.6667, 0.5254], ["C", 0.5, 0.1667, 0.5254], ["C", 0.6667, 0.5, 0.5254], ["C", 0.8333, 0.8333, 0.5254], ["C", 0.6667, 1.0, 0.5254], ["C", 0.8333, 0.3333, 0.5254], ["C", 0.0, 0.6667, 0.5254], ["C", 0.0, 0.1667, 0.5254], ["Si", 0.1667, 0.5, 0.4844], ["Si", 0.3333, 0.8333, 0.4844], ["Si", 0.1667, 1.0, 0.4844], ["Si", 0.3333, 0.3333, 0.4844], ["Si", 0.5, 0.6667, 0.4844], ["Si", 0.5, 0.1667, 0.4844], ["Si", 0.6667, 0.5, 0.4844], ["Si", 0.8333, 0.8333, 0.4844], ["Si", 0.6667, 1.0, 0.4844], ["Si", 0.8333, 0.3333, 0.4844], ["Si", 0.0, 0.6667, 0.4844], ["Si", 0.0, 0.1667, 0.4844], ["C", 0.1667, 0.6667, 0.4707], ["C", 0.3333, 0.0, 0.4707], ["C", 0.1667, 0.1667, 0.4707], ["C", 0.3333, 0.5, 0.4707], ["C", 0.5, 0.8333, 0.4707], ["C", 0.5, 0.3333, 0.4707], ["C", 0.6667, 0.6667, 0.4707], ["C", 0.8333, 0.0, 0.4707], ["C", 0.6667, 0.1667, 0.4707], ["C", 0.8333, 0.5, 0.4707], ["C", 0.0, 0.8333, 0.4707], ["C", 0.0, 0.3333, 0.4707], ["Si", 0.1667, 0.6667, 0.4299], ["Si", 0.3333, 0.0, 0.4299], ["Si", 0.1667, 0.1667, 0.4299], ["Si", 0.3333, 0.5, 0.4299], ["Si", 0.5, 0.8333, 0.4299], ["Si", 0.5, 0.3333, 0.4299], ["Si", 0.6667, 0.6667, 0.4299], ["Si", 0.8333, 0.0, 0.4299], ["Si", 0.6667, 0.1667, 0.4299], ["Si", 0.8333, 0.5, 0.4299], ["Si", 0.0, 0.8333, 0.4299], ["Si", 0.0, 0.3333, 0.4299], ["C", 1.0, 0.5, 0.4164], ["C", 0.1667, 0.8333, 0.4164], ["C", 0.0, 0.0, 0.4164], ["C", 0.1667, 0.3333, 0.4164], ["C", 0.3333, 0.6667, 0.4164], ["C", 0.3333, 0.1667, 0.4164], ["C", 0.5, 0.5, 0.4164], ["C", 0.6667, 0.8333, 0.4164], ["C", 0.5, 1.0, 0.4164], ["C", 0.6667, 0.3333, 0.4164], ["C", 0.8333, 0.6667, 0.4164], ["C", 0.8333, 0.1667, 0.4164], ["Si", 1.0, 0.5, 0.3753], ["Si", 0.1667, 0.8333, 0.3753], ["Si", 0.0, 0.0, 0.3753], ["Si", 0.1667, 0.3333, 0.3753], ["Si", 0.3333, 0.6667, 0.3753], ["Si", 0.3333, 0.1667, 0.3753], ["Si", 0.5, 0.5, 0.3753], ["Si", 0.6667, 0.8333, 0.3753], ["Si", 0.5, 1.0, 0.3753], ["Si", 0.6667, 0.3333, 0.3753], ["Si", 0.8333, 0.6667, 0.3753], ["Si", 0.8333, 0.1667, 0.3753], ["C", 0.1667, 0.6667, 0.3617], ["C", 0.3333, 0.0, 0.3617], ["C", 0.1667, 0.1667, 0.3617], ["C", 0.3333, 0.5, 0.3617], ["C", 0.5, 0.8333, 0.3617], ["C", 0.5, 0.3333, 0.3617], ["C", 0.6667, 0.6667, 0.3617], ["C", 0.8333, 0.0, 0.3617], ["C", 0.6667, 0.1667, 0.3617], ["C", 0.8333, 0.5, 0.3617], ["C", 0.0, 0.8333, 0.3617], ["C", 0.0, 0.3333, 0.3617], ["H", 0.1667, 0.6667, 0.3385], ["H", 0.3333, 0.0, 0.3385], ["H", 0.1667, 0.1667, 0.3385], ["H", 0.3333, 0.5, 0.3385], ["H", 0.5, 0.8333, 0.3385], ["H", 0.5, 0.3333, 0.3385], ["H", 0.6667, 0.6667, 0.3385], ["H", 0.8333, 0.0, 0.3385], ["H", 0.6667, 0.1667, 0.3385], ["H", 0.8333, 0.5, 0.3385], ["H", 0.0, 0.8333, 0.3385], ["H", 0.0, 0.3333, 0.3385], ["Si", 0.0014, 0.508, 0.999], ["Si", 0.1684, 0.8387, 0.9983], ["Si", 0.006, 0.0044, 0.0], ["Si", 0.1718, 0.3397, 0.9982], ["Si", 0.3361, 0.6737, 0.9986], ["Si", 0.3402, 0.1764, 0.9967], ["Si", 0.5013, 0.506, 0.0005], ["Si", 0.6707, 0.8378, 0.0027], ["Si", 0.5069, 0.0085, 1.0], ["Si", 0.6743, 0.3419, 0.0021], ["Si", 0.8352, 0.6674, 0.0003], ["Si", 0.8392, 0.1731, 0.0003], ["C", 0.1699, 0.6736, 0.0125], ["C", 0.336, 0.0068, 0.0119], ["C", 0.1719, 0.1718, 0.0121], ["C", 0.3347, 0.5058, 0.0132], ["C", 0.5034, 0.8387, 0.0139], ["C", 0.5016, 0.3384, 0.013], ["C", 0.6687, 0.6694, 0.014], ["C", 0.8395, 0.0049, 0.0137], ["C", 0.6723, 0.1715, 0.0141], ["C", 0.839, 0.5061, 0.0153], ["C", 0.0033, 0.8377, 0.0131], ["C", 0.0051, 0.3406, 0.0125], ["Si", 0.1673, 0.6681, 0.0539], ["Si", 0.3333, 0.0014, 0.0536], ["Si", 0.1682, 0.1676, 0.0538], ["Si", 0.3331, 0.5011, 0.0542], ["Si", 0.4999, 0.834, 0.0546], ["Si", 0.4993, 0.3336, 0.0542], ["Si", 0.6667, 0.6664, 0.0549], ["Si", 0.8348, 0.001, 0.0548], ["Si", 0.6677, 0.1671, 0.0547], ["Si", 0.8349, 0.5012, 0.0551], ["Si", 0.0011, 0.8341, 0.0543], ["Si", 0.0012, 0.3352, 0.0539], ["C", 0.1667, 0.5, 0.068], ["C", 0.3333, 0.8333, 0.068], ["C", 0.1667, 1.0, 0.068], ["C", 0.3333, 0.3333, 0.068], ["C", 0.5, 0.6667, 0.068], ["C", 0.5, 0.1667, 0.068], ["C", 0.6667, 0.5, 0.068], ["C", 0.8333, 0.8333, 0.068], ["C", 0.6667, 1.0, 0.068], ["C", 0.8333, 0.3333, 0.068], ["C", 0.0, 0.6667, 0.068], ["C", 0.0, 0.1667, 0.068], ["Si", 0.1667, 0.5, 0.109], ["Si", 0.3333, 0.8333, 0.109], ["Si", 0.1667, 1.0, 0.109], ["Si", 0.3333, 0.3333, 0.109], ["Si", 0.5, 0.6667, 0.109], ["Si", 0.5, 0.1667, 0.109], ["Si", 0.6667, 0.5, 0.109], ["Si", 0.8333, 0.8333, 0.109], ["Si", 0.6667, 1.0, 0.109], ["Si", 0.8333, 0.3333, 0.109], ["Si", 0.0, 0.6667, 0.109], ["Si", 0.0, 0.1667, 0.109], ["C", 0.1667, 0.6667, 0.1227], ["C", 0.3333, 0.0, 0.1227], ["C", 0.1667, 0.1667, 0.1227], ["C", 0.3333, 0.5, 0.1227], ["C", 0.5, 0.8333, 0.1227], ["C", 0.5, 0.3333, 0.1227], ["C", 0.6667, 0.6667, 0.1227], ["C", 0.8333, 0.0, 0.1227], ["C", 0.6667, 0.1667, 0.1227], ["C", 0.8333, 0.5, 0.1227], ["C", 0.0, 0.8333, 0.1227], ["C", 0.0, 0.3333, 0.1227], ["Si", 0.1667, 0.6667, 0.1636], ["Si", 0.3333, 0.0, 0.1636], ["Si", 0.1667, 0.1667, 0.1636], ["Si", 0.3333, 0.5, 0.1636], ["Si", 0.5, 0.8333, 0.1636], ["Si", 0.5, 0.3333, 0.1636], ["Si", 0.6667, 0.6667, 0.1636], ["Si", 0.8333, 0.0, 0.1636], ["Si", 0.6667, 0.1667, 0.1636], ["Si", 0.8333, 0.5, 0.1636], ["Si", 0.0, 0.8333, 0.1636], ["Si", 0.0, 0.3333, 0.1636], ["C", 1.0, 0.5, 0.1771], ["C", 0.1667, 0.8333, 0.1771], ["C", 0.0, 0.0, 0.1771], ["C", 0.1667, 0.3333, 0.1771], ["C", 0.3333, 0.6667, 0.1771], ["C", 0.3333, 0.1667, 0.1771], ["C", 0.5, 0.5, 0.1771], ["C", 0.6667, 0.8333, 0.1771], ["C", 0.5, 1.0, 0.1771], ["C", 0.6667, 0.3333, 0.1771], ["C", 0.8333, 0.6667, 0.1771], ["C", 0.8333, 0.1667, 0.1771], ["Si", 1.0, 0.5, 0.2181], ["Si", 0.1667, 0.8333, 0.2181], ["Si", 0.0, 0.0, 0.2181], ["Si", 0.1667, 0.3333, 0.2181], ["Si", 0.3333, 0.6667, 0.2181], ["Si", 0.3333, 0.1667, 0.2181], ["Si", 0.5, 0.5, 0.2181], ["Si", 0.6667, 0.8333, 0.2181], ["Si", 0.5, 1.0, 0.2181], ["Si", 0.6667, 0.3333, 0.2181], ["Si", 0.8333, 0.6667, 0.2181], ["Si", 0.8333, 0.1667, 0.2181], ["C", 0.1667, 0.6667, 0.2318], ["C", 0.3333, 0.0, 0.2318], ["C", 0.1667, 0.1667, 0.2318], ["C", 0.3333, 0.5, 0.2318], ["C", 0.5, 0.8333, 0.2318], ["C", 0.5, 0.3333, 0.2318], ["C", 0.6667, 0.6667, 0.2318], ["C", 0.8333, 0.0, 0.2318], ["C", 0.6667, 0.1667, 0.2318], ["C", 0.8333, 0.5, 0.2318], ["C", 0.0, 0.8333, 0.2318], ["C", 0.0, 0.3333, 0.2318], ["H", 0.1667, 0.6667, 0.2549], ["H", 0.3333, 0.0, 0.2549], ["H", 0.1667, 0.1667, 0.2549], ["H", 0.3333, 0.5, 0.2549], ["H", 0.5, 0.8333, 0.2549], ["H", 0.5, 0.3333, 0.2549], ["H", 0.6667, 0.6667, 0.2549], ["H", 0.8333, 0.0, 0.2549], ["H", 0.6667, 0.1667, 0.2549], ["H", 0.8333, 0.5, 0.2549], ["H", 0.0, 0.8333, 0.2549], ["H", 0.0, 0.3333, 0.2549], ["N", 0.6819, 0.2414, 0.9129], ["O", 0.7914, 0.7248, 0.7398], ["La", 0.1916, 0.3372, 0.8396], ["N", 0.5549, 0.141, 0.8052], ["La", 0.2444, 0.0581, 0.7205], ["Ga", 0.1832, 0.8582, 0.8326], ["Ga", 0.5102, 0.6893, 0.9479], ["La", 0.851, 0.3251, 0.6641], ["O", 0.9332, 0.2862, 0.707], ["Ga", 0.7239, 0.6386, 0.7755], ["O", 0.651, 0.8293, 0.628], ["N", 0.7726, 0.4798, 0.864], ["O", 0.9623, 0.8066, 0.6822], ["Ga", 0.0545, 0.2111, 0.7133], ["O", 0.5206, 0.6158, 0.7754], ["O", 0.2803, 0.0406, 0.7718], ["Ga", 0.9651, 0.9806, 0.6701], ["N", 0.1655, 0.8419, 0.959], ["N", 0.3399, 0.6189, 0.7273], ["O", 0.3376, 0.1814, 0.6306], ["O", 0.837, 0.6639, 0.9657], ["N", 0.1302, 0.2739, 0.7505], ["Ga", 0.9824, 0.6708, 0.9408], ["Ga", 0.8349, 0.9967, 0.9487], ["La", 0.3483, 0.6629, 0.8844], ["Ga", 0.5558, 0.0113, 0.8348], ["O", 0.4963, 0.5186, 0.9645], ["Ga", 0.18, 0.0143, 0.9424], ["O", 0.8773, 0.5049, 0.8065], ["O", 0.6322, 0.1137, 0.6739], ["O", 0.7875, 0.0205, 0.9128], ["O", 0.6887, 0.3565, 0.9681], ["O", 0.1681, 0.3479, 0.6291], ["Ga", 0.8185, 0.9192, 0.7388], ["O", 0.1508, 0.1775, 0.6805], ["O", 0.6732, 0.0467, 0.8668], ["O", 0.5085, 0.3127, 0.6769], ["O", 0.4226, 0.3292, 0.7341], ["O", 0.3334, 0.9907, 0.6761], ["Ga", 0.1961, 0.4694, 0.7542], ["O", 0.9791, 0.1607, 0.8178], ["O", 0.155, 0.8164, 0.6294], ["N", 0.3461, 0.19, 0.9567], ["O", 0.1662, 0.4688, 0.7948], ["O", 0.1423, 0.7473, 0.7997], ["Ga", 0.8131, 0.6057, 0.8337], ["N", 0.809, 0.2344, 0.7708], ["Ga", 0.6186, 0.3252, 0.8836], ["Ga", 0.3485, 0.0075, 0.8834], ["Ga", 0.5688, 0.9977, 0.7076], ["O", 0.5082, 0.0151, 0.9648], ["O", 0.3556, 0.8856, 0.85], ["Ga", 0.7202, 0.3239, 0.7947], ["O", 0.4831, 0.9906, 0.6289], ["O", 0.6225, 0.6126, 0.6863], ["Ga", 0.6731, 0.9757, 0.6516], ["N", 0.7604, 0.7243, 0.8128], ["Ga", 0.1926, 0.5262, 0.6496], ["O", 0.8186, 0.531, 0.6735], ["Ga", 0.9683, 0.5588, 0.8744], ["Ga", 0.4778, 0.1457, 0.6547], ["Ga", 0.4594, 0.6365, 0.6923], ["Ga", 0.3172, 0.8295, 0.6566], ["Ga", 0.3491, 0.8568, 0.9464], ["O", 0.0104, 0.4965, 0.6278], ["O", 0.4241, 0.8531, 0.7759], ["Ga", 0.0708, 0.5536, 0.8107], ["N", 0.8827, 0.7279, 0.9117], ["Ga", 0.8762, 0.3622, 0.7382], ["O", 0.213, 0.0386, 0.8316], ["Ga", 0.1837, 0.6592, 0.7145], ["Ga", 0.6845, 0.6037, 0.9128], ["Ga", 0.9796, 0.8615, 0.883], ["Ga", 0.3686, 0.1398, 0.8069], ["Ga", 0.4822, 0.7489, 0.7528], ["O", 0.5128, 0.118, 0.7261], ["N", 0.6468, 0.9201, 0.8118], ["O", 0.0649, 0.5919, 0.9088], ["O", 0.2022, 0.8232, 0.7315], ["Ga", 0.2594, 0.8606, 0.7695], ["O", 0.0004, 0.9947, 0.6305], ["O", 0.4632, 0.176, 0.8647], ["O", 0.4846, 0.8264, 0.6803], ["N", 0.348, 0.6908, 0.9612], ["Ga", 0.8006, 0.6471, 0.7036], ["O", 0.013, 0.7479, 0.854], ["Ga", 0.9736, 0.1934, 0.7781], ["N", 0.4163, 0.9082, 0.908], ["O", 0.8258, 0.6532, 0.6287], ["Ga", 0.8606, 0.0828, 0.8744], ["O", 0.6796, 0.8398, 0.9663], ["O", 0.8985, 0.9447, 0.8587], ["O", 0.8515, 0.164, 0.9649], ["O", 0.8089, 0.9995, 0.6783], ["O", 0.8112, 0.1505, 0.628], ["O", 0.6391, 0.4385, 0.7782], ["O", 0.4929, 0.4814, 0.6298], ["O", 0.1701, 0.9882, 0.9009], ["Ga", 0.5673, 0.3092, 0.7167], ["La", 0.0218, 0.3592, 0.9277], ["Ga", 0.5633, 0.7127, 0.8165], ["O", 0.5696, 0.6957, 0.9109], ["Ga", 0.6275, 0.0299, 0.7768], ["N", 0.5402, 0.4065, 0.9142], ["O", 0.6531, 0.3249, 0.6298], ["O", 0.76, 0.436, 0.7239], ["O", 0.1808, 0.3401, 0.9629], ["O", 0.0581, 0.5272, 0.743], ["Ga", 0.6455, 0.4976, 0.6532], ["Ga", 0.3612, 0.3735, 0.9355], ["Ga", 0.6197, 0.05, 0.9066], ["O", 0.3108, 0.4789, 0.673], ["O", 0.9844, 0.011, 0.7175], ["O", 0.3568, 0.3093, 0.8042], ["O", 0.2713, 0.4407, 0.9095], ["O", 0.33, 0.6825, 0.6279], ["N", 0.6433, 0.9287, 0.7388], ["N", 0.1471, 0.6488, 0.6744], ["Ga", 0.5621, 0.2677, 0.9398], ["O", 0.9995, 0.5189, 0.9636], ["O", 0.4227, 0.6014, 0.8418], ["Ga", 0.4442, 0.3963, 0.7709], ["O", 0.006, 0.0053, 0.9623], ["Ga", 0.2973, 0.3116, 0.6542], ["Ga", 0.9949, 0.691, 0.6549], ["Ga", 0.8468, 0.9494, 0.8161], ["O", 0.8923, 0.9872, 0.7752], ["O", 0.0153, 0.259, 0.8789], ["O", 0.1056, 0.5427, 0.85]]}, "structure_after_r2scan": {"lattice_angstrom": [[9.228, 5.328, 0.0], [-9.228, 5.328, 0.0], [0.0, 0.0, 46.178]], "sites_fractional": [["Si", 0.9967, 0.4949, 0.5928], ["Si", 0.1607, 0.8253, 0.5943], ["Si", 0.9975, 0.9952, 0.5946], ["Si", 0.1616, 0.3298, 0.5923], ["Si", 0.3316, 0.6664, 0.5929], ["Si", 0.3308, 0.1645, 0.5936], ["Si", 0.4969, 0.4931, 0.5943], ["Si", 0.6618, 0.8289, 0.5934], ["Si", 0.4943, 0.9959, 0.5936], ["Si", 0.665, 0.33, 0.5932], ["Si", 0.8295, 0.6616, 0.5937], ["Si", 0.8291, 0.1589, 0.5939], ["C", 0.1637, 0.6622, 0.5795], ["C", 0.3275, 0.9959, 0.5808], ["C", 0.1645, 0.1642, 0.5804], ["C", 0.3316, 0.4977, 0.5806], ["C", 0.4966, 0.8316, 0.5796], ["C", 0.4977, 0.329, 0.5797], ["C", 0.6623, 0.6615, 0.5806], ["C", 0.8313, 0.9952, 0.5801], ["C", 0.6634, 0.1623, 0.5804], ["C", 0.8314, 0.4964, 0.5797], ["C", 0.9967, 0.8288, 0.5805], ["C", 0.995, 0.3279, 0.5799], ["Si", 0.166, 0.666, 0.5389], ["Si", 0.332, 0.9992, 0.5393], ["Si", 0.1663, 0.1661, 0.5392], ["Si", 0.3336, 0.4999, 0.5392], ["Si", 0.4993, 0.8333, 0.5389], ["Si", 0.4997, 0.3326, 0.539], ["Si", 0.6659, 0.6655, 0.5393], ["Si", 0.8332, 0.9991, 0.5393], ["Si", 0.666, 0.1657, 0.5392], ["Si", 0.8331, 0.4994, 0.5389], ["Si", 0.9993, 0.8324, 0.5394], ["Si", 0.9988, 0.3321, 0.5389], ["C", 0.1667, 0.5, 0.5254], ["C", 0.3333, 0.8333, 0.5254], ["C", 0.1667, 1.0, 0.5254], ["C", 0.3333, 0.3333, 0.5254], ["C", 0.5, 0.6667, 0.5254], ["C", 0.5, 0.1667, 0.5254], ["C", 0.6667, 0.5, 0.5254], ["C", 0.8333, 0.8333, 0.5254], ["C", 0.6667, 1.0, 0.5254], ["C", 0.8333, 0.3333, 0.5254], ["C", 0.0, 0.6667, 0.5254], ["C", 0.0, 0.1667, 0.5254], ["Si", 0.1667, 0.5, 0.4844], ["Si", 0.3333, 0.8333, 0.4844], ["Si", 0.1667, 1.0, 0.4844], ["Si", 0.3333, 0.3333, 0.4844], ["Si", 0.5, 0.6667, 0.4844], ["Si", 0.5, 0.1667, 0.4844], ["Si", 0.6667, 0.5, 0.4844], ["Si", 0.8333, 0.8333, 0.4844], ["Si", 0.6667, 1.0, 0.4844], ["Si", 0.8333, 0.3333, 0.4844], ["Si", 0.0, 0.6667, 0.4844], ["Si", 0.0, 0.1667, 0.4844], ["C", 0.1667, 0.6667, 0.4707], ["C", 0.3333, 0.0, 0.4707], ["C", 0.1667, 0.1667, 0.4707], ["C", 0.3333, 0.5, 0.4707], ["C", 0.5, 0.8333, 0.4707], ["C", 0.5, 0.3333, 0.4707], ["C", 0.6667, 0.6667, 0.4707], ["C", 0.8333, 0.0, 0.4707], ["C", 0.6667, 0.1667, 0.4707], ["C", 0.8333, 0.5, 0.4707], ["C", 0.0, 0.8333, 0.4707], ["C", 0.0, 0.3333, 0.4707], ["Si", 0.1667, 0.6667, 0.4299], ["Si", 0.3333, 0.0, 0.4299], ["Si", 0.1667, 0.1667, 0.4299], ["Si", 0.3333, 0.5, 0.4299], ["Si", 0.5, 0.8333, 0.4299], ["Si", 0.5, 0.3333, 0.4299], ["Si", 0.6667, 0.6667, 0.4299], ["Si", 0.8333, 0.0, 0.4299], ["Si", 0.6667, 0.1667, 0.4299], ["Si", 0.8333, 0.5, 0.4299], ["Si", 0.0, 0.8333, 0.4299], ["Si", 0.0, 0.3333, 0.4299], ["C", 1.0, 0.5, 0.4164], ["C", 0.1667, 0.8333, 0.4164], ["C", 0.0, 0.0, 0.4164], ["C", 0.1667, 0.3333, 0.4164], ["C", 0.3333, 0.6667, 0.4164], ["C", 0.3333, 0.1667, 0.4164], ["C", 0.5, 0.5, 0.4164], ["C", 0.6667, 0.8333, 0.4164], ["C", 0.5, 1.0, 0.4164], ["C", 0.6667, 0.3333, 0.4164], ["C", 0.8333, 0.6667, 0.4164], ["C", 0.8333, 0.1667, 0.4164], ["Si", 1.0, 0.5, 0.3753], ["Si", 0.1667, 0.8333, 0.3753], ["Si", 0.0, 0.0, 0.3753], ["Si", 0.1667, 0.3333, 0.3753], ["Si", 0.3333, 0.6667, 0.3753], ["Si", 0.3333, 0.1667, 0.3753], ["Si", 0.5, 0.5, 0.3753], ["Si", 0.6667, 0.8333, 0.3753], ["Si", 0.5, 1.0, 0.3753], ["Si", 0.6667, 0.3333, 0.3753], ["Si", 0.8333, 0.6667, 0.3753], ["Si", 0.8333, 0.1667, 0.3753], ["C", 0.1667, 0.6667, 0.3617], ["C", 0.3333, 0.0, 0.3617], ["C", 0.1667, 0.1667, 0.3617], ["C", 0.3333, 0.5, 0.3617], ["C", 0.5, 0.8333, 0.3617], ["C", 0.5, 0.3333, 0.3617], ["C", 0.6667, 0.6667, 0.3617], ["C", 0.8333, 0.0, 0.3617], ["C", 0.6667, 0.1667, 0.3617], ["C", 0.8333, 0.5, 0.3617], ["C", 0.0, 0.8333, 0.3617], ["C", 0.0, 0.3333, 0.3617], ["H", 0.1667, 0.6667, 0.3385], ["H", 0.3333, 0.0, 0.3385], ["H", 0.1667, 0.1667, 0.3385], ["H", 0.3333, 0.5, 0.3385], ["H", 0.5, 0.8333, 0.3385], ["H", 0.5, 0.3333, 0.3385], ["H", 0.6667, 0.6667, 0.3385], ["H", 0.8333, 0.0, 0.3385], ["H", 0.6667, 0.1667, 0.3385], ["H", 0.8333, 0.5, 0.3385], ["H", 0.0, 0.8333, 0.3385], ["H", 0.0, 0.3333, 0.3385], ["Si", 0.0003, 0.5047, 0.9993], ["Si", 0.1683, 0.8364, 0.9985], ["Si", 0.0045, 0.0026, 0.0001], ["Si", 0.1702, 0.3374, 0.9988], ["Si", 0.3357, 0.6728, 0.9982], ["Si", 0.3387, 0.1738, 0.9971], ["Si", 0.4999, 0.5033, 0.0012], ["Si", 0.6697, 0.8371, 0.0031], ["Si", 0.5047, 0.0068, 0.9996], ["Si", 0.6737, 0.3395, 0.0019], ["Si", 0.8315, 0.6655, 0.9998], ["Si", 0.8379, 0.1716, 0.0003], ["C", 0.1691, 0.6712, 0.0124], ["C", 0.3348, 0.0046, 0.012], ["C", 0.1705, 0.1695, 0.0124], ["C", 0.3339, 0.5047, 0.0133], ["C", 0.5022, 0.838, 0.0137], ["C", 0.5015, 0.3365, 0.0131], ["C", 0.6675, 0.6685, 0.0142], ["C", 0.8386, 0.0038, 0.0139], ["C", 0.6705, 0.1694, 0.014], ["C", 0.8376, 0.5053, 0.0149], ["C", 0.0012, 0.8348, 0.0126], ["C", 0.0034, 0.3386, 0.0128], ["Si", 0.1673, 0.6675, 0.0539], ["Si", 0.3331, 0.001, 0.0537], ["Si", 0.1678, 0.1669, 0.0539], ["Si", 0.3329, 0.5011, 0.0542], ["Si", 0.4996, 0.8338, 0.0545], ["Si", 0.4992, 0.3331, 0.0543], ["Si", 0.6667, 0.6662, 0.0549], ["Si", 0.8346, 0.0008, 0.0549], ["Si", 0.6674, 0.1666, 0.0546], ["Si", 0.8346, 0.5011, 0.0549], ["Si", 0.0005, 0.8333, 0.0541], ["Si", 0.0006, 0.3347, 0.054], ["C", 0.1667, 0.5, 0.068], ["C", 0.3333, 0.8333, 0.068], ["C", 0.1667, 1.0, 0.068], ["C", 0.3333, 0.3333, 0.068], ["C", 0.5, 0.6667, 0.068], ["C", 0.5, 0.1667, 0.068], ["C", 0.6667, 0.5, 0.068], ["C", 0.8333, 0.8333, 0.068], ["C", 0.6667, 1.0, 0.068], ["C", 0.8333, 0.3333, 0.068], ["C", 0.0, 0.6667, 0.068], ["C", 0.0, 0.1667, 0.068], ["Si", 0.1667, 0.5, 0.109], ["Si", 0.3333, 0.8333, 0.109], ["Si", 0.1667, 1.0, 0.109], ["Si", 0.3333, 0.3333, 0.109], ["Si", 0.5, 0.6667, 0.109], ["Si", 0.5, 0.1667, 0.109], ["Si", 0.6667, 0.5, 0.109], ["Si", 0.8333, 0.8333, 0.109], ["Si", 0.6667, 1.0, 0.109], ["Si", 0.8333, 0.3333, 0.109], ["Si", 0.0, 0.6667, 0.109], ["Si", 0.0, 0.1667, 0.109], ["C", 0.1667, 0.6667, 0.1227], ["C", 0.3333, 0.0, 0.1227], ["C", 0.1667, 0.1667, 0.1227], ["C", 0.3333, 0.5, 0.1227], ["C", 0.5, 0.8333, 0.1227], ["C", 0.5, 0.3333, 0.1227], ["C", 0.6667, 0.6667, 0.1227], ["C", 0.8333, 0.0, 0.1227], ["C", 0.6667, 0.1667, 0.1227], ["C", 0.8333, 0.5, 0.1227], ["C", 0.0, 0.8333, 0.1227], ["C", 0.0, 0.3333, 0.1227], ["Si", 0.1667, 0.6667, 0.1636], ["Si", 0.3333, 0.0, 0.1636], ["Si", 0.1667, 0.1667, 0.1636], ["Si", 0.3333, 0.5, 0.1636], ["Si", 0.5, 0.8333, 0.1636], ["Si", 0.5, 0.3333, 0.1636], ["Si", 0.6667, 0.6667, 0.1636], ["Si", 0.8333, 0.0, 0.1636], ["Si", 0.6667, 0.1667, 0.1636], ["Si", 0.8333, 0.5, 0.1636], ["Si", 0.0, 0.8333, 0.1636], ["Si", 0.0, 0.3333, 0.1636], ["C", 1.0, 0.5, 0.1771], ["C", 0.1667, 0.8333, 0.1771], ["C", 0.0, 0.0, 0.1771], ["C", 0.1667, 0.3333, 0.1771], ["C", 0.3333, 0.6667, 0.1771], ["C", 0.3333, 0.1667, 0.1771], ["C", 0.5, 0.5, 0.1771], ["C", 0.6667, 0.8333, 0.1771], ["C", 0.5, 1.0, 0.1771], ["C", 0.6667, 0.3333, 0.1771], ["C", 0.8333, 0.6667, 0.1771], ["C", 0.8333, 0.1667, 0.1771], ["Si", 1.0, 0.5, 0.2181], ["Si", 0.1667, 0.8333, 0.2181], ["Si", 0.0, 0.0, 0.2181], ["Si", 0.1667, 0.3333, 0.2181], ["Si", 0.3333, 0.6667, 0.2181], ["Si", 0.3333, 0.1667, 0.2181], ["Si", 0.5, 0.5, 0.2181], ["Si", 0.6667, 0.8333, 0.2181], ["Si", 0.5, 1.0, 0.2181], ["Si", 0.6667, 0.3333, 0.2181], ["Si", 0.8333, 0.6667, 0.2181], ["Si", 0.8333, 0.1667, 0.2181], ["C", 0.1667, 0.6667, 0.2318], ["C", 0.3333, 0.0, 0.2318], ["C", 0.1667, 0.1667, 0.2318], ["C", 0.3333, 0.5, 0.2318], ["C", 0.5, 0.8333, 0.2318], ["C", 0.5, 0.3333, 0.2318], ["C", 0.6667, 0.6667, 0.2318], ["C", 0.8333, 0.0, 0.2318], ["C", 0.6667, 0.1667, 0.2318], ["C", 0.8333, 0.5, 0.2318], ["C", 0.0, 0.8333, 0.2318], ["C", 0.0, 0.3333, 0.2318], ["H", 0.1667, 0.6667, 0.2549], ["H", 0.3333, 0.0, 0.2549], ["H", 0.1667, 0.1667, 0.2549], ["H", 0.3333, 0.5, 0.2549], ["H", 0.5, 0.8333, 0.2549], ["H", 0.5, 0.3333, 0.2549], ["H", 0.6667, 0.6667, 0.2549], ["H", 0.8333, 0.0, 0.2549], ["H", 0.6667, 0.1667, 0.2549], ["H", 0.8333, 0.5, 0.2549], ["H", 0.0, 0.8333, 0.2549], ["H", 0.0, 0.3333, 0.2549], ["N", 0.6752, 0.2212, 0.9116], ["O", 0.7969, 0.6921, 0.7379], ["La", 0.2246, 0.3074, 0.8436], ["N", 0.5714, 0.1014, 0.8073], ["La", 0.2436, 0.0118, 0.7246], ["Ga", 0.2124, 0.7835, 0.8371], ["Ga", 0.511, 0.6843, 0.9487], ["La", 0.8268, 0.3115, 0.6688], ["O", 0.954, 0.2508, 0.704], ["Ga", 0.7324, 0.5954, 0.7734], ["O", 0.649, 0.8249, 0.628], ["N", 0.7864, 0.4497, 0.8635], ["O", 0.9859, 0.7985, 0.6806], ["Ga", 0.0762, 0.1845, 0.7138], ["O", 0.5286, 0.5677, 0.7755], ["O", 0.2859, 0.9959, 0.7775], ["Ga", 0.9941, 0.9691, 0.6681], ["N", 0.1661, 0.8382, 0.9592], ["N", 0.3423, 0.5819, 0.729], ["O", 0.3355, 0.1727, 0.6304], ["O", 0.8294, 0.6601, 0.9645], ["N", 0.1497, 0.2405, 0.7515], ["Ga", 0.9906, 0.6633, 0.9434], ["Ga", 0.8314, 0.9951, 0.949], ["La", 0.3635, 0.6469, 0.8843], ["Ga", 0.5734, 0.9569, 0.8327], ["O", 0.4963, 0.5146, 0.9652], ["Ga", 0.1758, 0.0101, 0.9431], ["O", 0.8875, 0.4576, 0.8068], ["O", 0.6512, 0.0693, 0.6768], ["O", 0.7883, 0.0075, 0.9123], ["O", 0.69, 0.349, 0.9678], ["O", 0.1599, 0.3357, 0.6285], ["Ga", 0.8347, 0.8903, 0.7402], ["O", 0.1643, 0.153, 0.6801], ["O", 0.6933, 0.0342, 0.8644], ["O", 0.5417, 0.2792, 0.6779], ["O", 0.4305, 0.2752, 0.7354], ["O", 0.3266, 0.9655, 0.6773], ["Ga", 0.2076, 0.4339, 0.7559], ["O", 0.009, 0.1202, 0.8196], ["O", 0.155, 0.8058, 0.6299], ["N", 0.3454, 0.1824, 0.9573], ["O", 0.1773, 0.4245, 0.7966], ["O", 0.1511, 0.7015, 0.8009], ["Ga", 0.8293, 0.568, 0.8323], ["N", 0.8258, 0.186, 0.7723], ["Ga", 0.6227, 0.327, 0.8851], ["Ga", 0.3402, 0.0216, 0.8818], ["Ga", 0.572, 0.9502, 0.7088], ["O", 0.5033, 0.0149, 0.9641], ["O", 0.3936, 0.8098, 0.8448], ["Ga", 0.7334, 0.279, 0.7948], ["O", 0.48, 0.9904, 0.6294], ["O", 0.6146, 0.5926, 0.6844], ["Ga", 0.7196, 0.976, 0.6524], ["N", 0.7753, 0.6821, 0.811], ["Ga", 0.1834, 0.5074, 0.6498], ["O", 0.8175, 0.5277, 0.6757], ["Ga", 0.9776, 0.5455, 0.8775], ["Ga", 0.454, 0.117, 0.6542], ["Ga", 0.4493, 0.605, 0.6925], ["Ga", 0.3182, 0.8056, 0.6589], ["Ga", 0.3487, 0.8553, 0.9438], ["O", 0.001, 0.4906, 0.629], ["O", 0.4396, 0.8138, 0.7768], ["Ga", 0.0791, 0.5078, 0.8114], ["N", 0.8987, 0.6862, 0.91], ["Ga", 0.8898, 0.302, 0.738], ["O", 0.2642, 0.9757, 0.8418], ["Ga", 0.1827, 0.6204, 0.7163], ["Ga", 0.7025, 0.5968, 0.9213], ["Ga", 0.9893, 0.8336, 0.883], ["Ga", 0.3874, 0.0957, 0.8113], ["Ga", 0.4929, 0.706, 0.7536], ["O", 0.5046, 0.0573, 0.7281], ["N", 0.6681, 0.875, 0.8107], ["O", 0.0974, 0.576, 0.908], ["O", 0.2026, 0.7803, 0.7353], ["Ga", 0.2738, 0.8214, 0.7724], ["O", 0.0088, 0.0009, 0.6293], ["O", 0.4451, 0.2049, 0.8674], ["O", 0.4615, 0.7858, 0.684], ["N", 0.3505, 0.6922, 0.9605], ["Ga", 0.8049, 0.6696, 0.6978], ["O", 0.0295, 0.7231, 0.8549], ["Ga", 0.0, 0.1558, 0.7804], ["N", 0.4079, 0.9071, 0.904], ["O", 0.8257, 0.6459, 0.6292], ["Ga", 0.8728, 0.0548, 0.8746], ["O", 0.6786, 0.8388, 0.9669], ["O", 0.895, 0.9033, 0.8596], ["O", 0.851, 0.1623, 0.9649], ["O", 0.8168, 0.9348, 0.6792], ["O", 0.8239, 0.1502, 0.6295], ["O", 0.6534, 0.395, 0.7764], ["O", 0.4904, 0.4705, 0.6301], ["O", 0.162, 0.9845, 0.902], ["Ga", 0.5719, 0.2504, 0.7179], ["La", 0.0367, 0.349, 0.9272], ["Ga", 0.5784, 0.6667, 0.8168], ["O", 0.5885, 0.6891, 0.9138], ["Ga", 0.6465, 0.9864, 0.7766], ["N", 0.559, 0.4021, 0.9179], ["O", 0.6632, 0.3313, 0.6289], ["O", 0.7663, 0.3466, 0.7197], ["O", 0.1788, 0.3357, 0.9638], ["O", 0.0613, 0.4783, 0.7441], ["Ga", 0.6486, 0.4826, 0.6517], ["Ga", 0.378, 0.3649, 0.9354], ["Ga", 0.6196, 0.0366, 0.9018], ["O", 0.2992, 0.4526, 0.6731], ["O", 0.0018, 0.9851, 0.7196], ["O", 0.3709, 0.2615, 0.8064], ["O", 0.2844, 0.4247, 0.9097], ["O", 0.3254, 0.6689, 0.629], ["N", 0.6542, 0.8853, 0.7395], ["N", 0.1443, 0.6249, 0.6761], ["Ga", 0.5638, 0.2411, 0.9407], ["O", 0.999, 0.5123, 0.9637], ["O", 0.4422, 0.5569, 0.8432], ["Ga", 0.4531, 0.3443, 0.7722], ["O", 0.0025, 0.001, 0.9625], ["Ga", 0.2827, 0.2943, 0.652], ["Ga", 0.9987, 0.666, 0.654], ["Ga", 0.865, 0.9086, 0.8165], ["O", 0.9164, 0.9505, 0.7762], ["O", 0.0375, 0.2238, 0.8798], ["O", 0.1241, 0.5353, 0.8509]]}, "definitions": "The barrier for holes is the channel's valence edge less the insulator's, and that for electrons is the insulator's conduction edge less the channel's. By our own rule, the glass's valence edge passes over one filled level for every 20 anions, which in oxides usually puts it 0.2 to 0.7 eV under the highest, and with nitrogen can put it further. Its conduction edge passes over up to as many empty levels that are spread over fewer than ten atoms.", "run_times": ["r²SCAN and HSE06 on the channel's crystal (8 atoms): 8 s on 16 vCPUs (Intel Xeon).", "melt, quench and vibrations of the glass with PET-MAD, 6 runs (123 atoms): 1,243 to 2,451 s each on 4 vCPUs (AMD EPYC, Intel Xeon).", "r²SCAN relaxation of the glass in the DFT code, 6 runs (123 atoms): 199 to 1,903 s each on 16 vCPUs (AMD EPYC, Intel Xeon).", "levels of the glass in the DFT code, once with HSE06 and twice with dielectric-dependent PBE0, 6 runs (123 atoms): 546 to 1,422 s each on 16 vCPUs (AMD EPYC, Intel Xeon).", "melt and quench of the insulator on the channel with PET-MAD, 10 runs (297 atoms): 758 to 3,439 s each on 16 vCPUs (AMD EPYC, Intel Xeon).", "r²SCAN relaxation of the stack in the DFT code, 10 runs (393 atoms): 201 to 845 s each on 16 vCPUs (AMD EPYC, Intel Xeon)."]}